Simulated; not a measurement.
{"formula": "V3Mn8Ga", "space_group": "P3m1", "property": "relaxed structure and formation energy", "method": {"name": "r²SCAN", "program": "dft", "known_error": "On magnetic metals in our tests, it missed measured formation enthalpies by 0.08 eV per atom and volumes by 2% on average. Its competing phases and elements may have used any of our builds. Put on one zero, their energies agreed within 0.13 meV per atom in nine of ten, but about one magnetic run in fifty ended in another state."}, "notes": ["The hull is built from a list of measured and predicted phases of these elements, in the same method. Most of those were relaxed by a learned potential and then loosely by DFT, which in a few left the potential's cell as it was.", "In our tests the cohesive energies of 22 transition metals missed by 0.4 eV per atom on average, and a compound carries its elements' errors in proportion.", "The states at the Fermi level are averaged over about 0.1 eV.", "A label such as V1 counts that element's sites, in the structure's order.", "The formation energy is relative to bcc V, antiferromagnetic δ-Mn (lower in r²SCAN than its usual form) and α-Ga.", "Our list of phases has no other structure of this formula, so none was compared.", "r²SCAN can give a metal moments that are too large, or that the real one lacks, and can choose the wrong order."], "structure": {"cell": {"a": 4.916, "c": 7.606}, "sites": [["V", "1a", 0, 0, 0], ["V", "1a", 0, 0, 0.385], ["V", "1b", "1/3", "2/3", 0.5098], ["Mn", "1c", "2/3", "1/3", 0.4337], ["Mn", "1c", "2/3", "1/3", 0.9385], ["Mn", "3d", 0.4933, 0.5067, 0.1892], ["Mn", "3d", 0.8388, 0.1612, 0.686], ["Ga", "1b", "1/3", "2/3", 0.8759]], "relaxed_in": "r²SCAN", "before_relaxation": {"source": "a guess, made by putting other elements into a structure that a learned potential had relaxed, and scaling its cell", "space_group": "P3m1", "cell": {"a": 4.866, "c": 8.09}, "sites": [["V", "1a", 0, 0, 0], ["V", "1a", 0, 0, 0.3778], ["V", "1b", "1/3", "2/3", 0.5194], ["Mn", "1c", "2/3", "1/3", 0.4344], ["Mn", "1c", "2/3", "1/3", 0.9435], ["Mn", "3d", 0.4928, 0.5072, 0.1914], ["Mn", "3d", 0.8372, 0.1628, 0.6945], ["Ga", "1b", "1/3", "2/3", 0.8813]]}}, "values": {"formation_energy_eV_per_atom": 0.077, "energy_above_hull_meV_per_atom": 261, "cohesive_energy_eV_per_atom": 3.48, "band_gap_eV": 0.0, "states_at_fermi_level_per_eV_per_atom": 0.72, "unenhanced_sommerfeld_coefficient_mJ_per_K2_per_mol_of_atoms": 1.69, "density_g_per_cm3": 6.91, "volume_Å3_per_atom": 13.26, "magnetic_order": "ferrimagnetic", "kind_of_order_is_decided_in_this_method": true, "net_moment_μB_per_formula_unit": 2.62, "dimensions_of_bonding": 3, "is_polar": true, "nearest_neighbours_Å": {"Mn–Mn": 2.36, "V–Mn": 2.67, "Mn–Ga": 2.74, "V–Ga": 2.78}, "neighbours": {"V1": "12 Mn (3 at 2.75, 6 at 2.85 and 3 at 2.88 Å), 1 V at 2.93 Å and 3 Ga at 2.99 Å", "V2": "12 Mn (3 at 2.67, 3 at 2.86 and 6 at 2.87 Å) and 4 V (1 at 2.93 and 3 at 2.99 Å)", "V3": "1 Ga at 2.78 Å, 12 Mn (3 at 2.79, 6 at 2.80 and 3 at 2.90 Å) and 3 V at 2.99 Å", "Mn1": "6 Mn (3 at 2.37 and 3 at 2.41 Å) and 6 V (3 at 2.86 and 3 at 2.90 Å) [icosahedron]", "Mn2": "6 Mn (3 at 2.41 and 3 at 2.42 Å), 3 V at 2.88 Å and 3 Ga at 2.88 Å [icosahedron]", "Mn3": "6 Mn at 2.36 to 2.56 Å, 1 Ga at 2.74 Å and 5 V (1 at 2.79, 2 at 2.85 and 2 at 2.87 Å) [icosahedron]", "Mn4": "6 Mn at 2.38 to 2.54 Å, 4 V (1 at 2.67, 1 at 2.75 and 2 at 2.80 Å) and 2 Ga at 2.85 Å [icosahedron]", "Ga": "12 Mn (3 at 2.74, 6 at 2.85 and 3 at 2.88 Å) and 4 V (1 at 2.78 and 3 at 2.99 Å)"}, "lowest_mixture_of_other_formulas": [{"formula": "VMn2", "space_group": "I4/mmm", "share_of_atoms": 0.5, "formation_energy_eV_per_atom": -0.161, "structure_is_by_analogy": true}, {"formula": "Mn2VGa", "space_group": "Fm-3m", "share_of_atoms": 0.333, "formation_energy_eV_per_atom": -0.311, "structure_is_from": "the Materials Project"}, {"formula": "Mn", "share_of_atoms": 0.167}], "energy_above_that_mixture_meV_per_atom": 261}, "notes_on_the_results": {"notes": ["DFT reaches this structure both by itself and after a learned potential has taken the relaxation's first steps. No distortion of lower symmetry was looked for, except any that an order of spins or orbitals brings, so the crystal may be unstable against one."]}, "run_times": {"relaxation_and_ground_state": ["The learned potential PET-OMat, first guess at the structure, which DFT may not use (12 atoms): 12 s on 4 vCPUs (Intel Xeon).", "r²SCAN single point, 4 runs (12 atoms, spin-polarised): from 76 s (75 k-points) to 3.2 min (320 k-points, light settings) on 4 vCPUs, summing to 8.5 min.", "r²SCAN single point (12 atoms, 320 k-points, spin-polarised, light settings): 3.0 min on 16 vCPUs (AMD EPYC).", "r²SCAN relaxation, 21 runs (spin-polarised): from 13 s (12 atoms, 288 k-points, 4 steps) to 1.7 min (12 atoms, 288 k-points, 9 steps) on 16 vCPUs, summing to 17 min.", "r²SCAN single point, 78 runs (12 atoms, light settings): from 14 s (320 k-points) to 2.0 min (320 k-points, spin-polarised) on 4 vCPUs, summing to 58 min.", "r²SCAN single point, 89 runs (spin-polarised): from 12 s (24 atoms, 144 k-points, light settings) to 1.8 min (12 atoms, 320 k-points, light settings) on 16 vCPUs, summing to 42 min.", "r²SCAN single point with band energies (12 atoms, 700 k-points, bands at 190 k-points, spin-polarised): 88 s on 16 vCPUs (Intel Xeon).", "Together these used 21 vCPU-hours."]}}